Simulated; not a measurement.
{"compound": "Cu2(C6H8)(hfac)2", "formula": "C16H10Cu2F12O4", "g_per_mol": 621.3, "ligands_with_charges_guessed_from_their_bond_lengths": {"C6H8": "C=CC#CCC, bound by 4 C to 2 metal atoms", "hfac": "FC(F)(F)C(=O)C=C([O-])C(F)(F)F, bound by 2 O"}, "crystal": "The start is a measured structure (at 230 K, T.-Y. Chen et al., 2001, doi:10.1021/ic010502t; COD 4320577). Some of its sites were disordered, and only one of each was kept. As it's used here, it's in Aea2 and is made of molecules, with 4 C16H10Cu2F12O4 in a primitive cell.", "method": "Plane-wave PAW DFT in VASP 6.6.1, at 520 eV, without spin–orbit coupling. rev-vdW-DF2 relaxed the crystal, with its cell and in its starting symmetry unless a mode at Γ proved clearly unstable, and the free molecule. r²SCAN-D4, r²SCAN+rVV10 and, in all but the dearest crystals, PBE0-D4 are single points on those structures. The compound is taken to stay this crystal and to evaporate whole: melting, other crystal forms, the loss of a ligand and decomposition weren't calculated, so a value doesn't show that it can be sublimed. Each molecule is in a cube that keeps it over 9 Å from its images, with a dipole correction. The crystal's k-mesh is 2×2×1 for its energies, in a primitive cell of 8.9×8.9×25.5 Å, and repeats over at least 10.5 Å for its relaxation. PBE0's exact exchange is cut off at 7 Å in both phases. No larger or smaller molecule was tried in the vapour. Its vibrations weren't calculated, so it has no vapour pressure, and the crystal's stability is untested.", "known_errors": ["In a check against measurements, rev-vdW-DF2 met our marks for enthalpies and temperatures, but missed our mark for changes between like compounds. They're mostly halides, carbonyls, cyclopentadienyls and β-diketonates, with no amide or alkoxide. Some vibrations, single points and gases' shapes were redone after its first scores.", "On 69 measured crystals the enthalpy's mean error was 13% in rev-vdW-DF2, 13% in r²SCAN-D4, 19% in r²SCAN+rVV10 and 11% in PBE0-D4, with biases of +8%, +3%, +17% and +3%. Part of that is the measurements', as two of one compound differ by 13% on average, in the 39 that have several. In rev-vdW-DF2 the change between 92 like pairs was off by 14 kJ/mol (81% of its mean size), with the right sign in 40 of the 53 changes of 10 kJ/mol or more.", "On 29, the kelvins at which a measured pressure is reached were off by 8%, 12%, 8% and 12%, in that order of methods, and the pressures by a mean 1.0, 1.6, 1.0 and 1.7 powers of ten. For the 16 metal-organics, hypothetical packings included, log10 of the calculated pressure over the measured one averaged +1.2, +1.9, +0.1 and +2.4, and 9 M(acac)3's entropies of sublimation were 12 to 20% too high, which r²SCAN+rVV10's high enthalpies offset.", "Hypothetical packings were off by 24% in 25 enthalpies and 15% in 6 temperatures, in rev-vdW-DF2. The worst temperature, ZrBr4's, was off by -44%.", "A second DFT program, our DFT code, repeated 44 early crystals' static energies on the same structures. It differed by a mean 1.5% in r²SCAN+rVV10, but was always lower in rev-vdW-DF2: by 4 to 7% for compounds with carbon, and by up to 18% for halides.", "In small crystals, 680 eV (six tested) or finer grids (five) moved the static energies by 0.6% at most. Another 3 Å on the least vacuum and the mesh's least repeat (eleven) moved them by up to 0.3%, or 2% in SbI3. A larger cell for the vibrations moved six crystals' entropies by up to 1.6%, and their lowest optical modes by up to 7%, but in 39 whose first cell had forces of over 0.04 eV/Å it moved the entropy by up to 6%, and in 17 of those a low mode by 10 to 58%. ", "For a random 30 early molecules of over 35 atoms, a longer search of the gas's shapes, from another seed, gained at most 0.6 kJ/mol (0.3% of the static energy). "], "spin": {"net_unpaired_electrons": "0", "about": "No other spin of the crystal's own molecule was calculated."}, "sublimation": [{"change": "Cu2(C6H8)(hfac)2, crystal → Cu2(C6H8)(hfac)2, gas", "static_energy_kJ_per_mol": {"rev-vdW-DF2": 139.2, "r²SCAN-D4": 140.9, "r²SCAN+rVV10": 166.1, "PBE0-D4": 129.5, "range": "36.6 kJ/mol, 25% of their mean size"}, "enthalpy_at_298_K_kJ_per_mol_guessed_as_2RT_less": {"rev-vdW-DF2": 134.2, "r²SCAN-D4": 135.9, "r²SCAN+rVV10": 161.1, "PBE0-D4": 124.5, "range": "36.6 kJ/mol, 26% of their mean size"}}], "parts_of_the_first_static_energy_kJ_per_mol": {"parting_the_rigid_molecules_in_rev-vdW-DF2": 149.4, "their_relaxing_in_the_gas_in_rev-vdW-DF2": -10.3, "the_D4_term_of_r²SCAN-D4": 82.6, "the_D4_term_of_PBE0-D4": 138.6}, "in_rev-vdW-DF2": {"mean_bonds_Å": {"measured": {"Cu–O": 1.987, "Cu–C": 1.949}, "relaxed_crystal": {"Cu–O": 1.956, "Cu–C": 1.979}, "gas": {"Cu–O": 1.935, "Cu–C": 1.968}}, "crystal": {"density_g_per_cm3": 2.048, "short_contacts_between_molecules_Å": {"C···H": 2.66, "O···H": 2.4, "H···H": 2.15, "Cu···Cu": 3.33}, "space_group": "Aea2", "hall_symbol": "A 2 -2ab", "cell_Å_and_degrees": [25.463, 11.964, 13.228, 90.0, 90.0, 90.0], "fractional_sites": "Cu 0.8697 0.9943 0.7899; Cu 0.9564 0.8960 0.6136; F 0.7692 0.7707 0.5744; F 0.7301 0.9156 0.5053; F 0.8132 0.8822 0.4732; F 0.6796 0.1607 0.7608; F 0.7151 0.6335 0.4102; F 0.7422 0.7721 0.3144; F 0.9178 0.7731 0.2970; F 0.8643 0.9142 0.2705; F 0.9484 0.9311 0.2353; F 0.9445 0.2883 0.5541; F 0.8674 0.2255 0.6036; F 0.8816 0.2606 0.4432; O 0.8395 0.9267 0.6689; O 0.8105 0.0891 0.8201; O 0.9429 0.8590 0.4721; O 0.9458 0.0596 0.5958; C 0.7570 0.0242 0.6818; C 0.9138 0.0435 0.4254; C 0.7931 0.9494 0.6392; C 0.7684 0.0869 0.7686; C 0.9248 0.9299 0.4099; C 0.9232 0.0980 0.5167; C 0.9272 0.0061 0.8868; C 0.9388 0.9352 0.8197; C 0.7759 0.8799 0.5469; C 0.7258 0.1639 0.8131; C 0.9133 0.8854 0.3026; C 0.9039 0.2190 0.5284; C 0.8774 0.5667 0.5407; C 0.9291 0.5708 0.4813; C 0.9497 0.7669 0.7079; C 0.9696 0.8585 0.7613; H 0.7187 0.0333 0.6466; H 0.8951 0.0898 0.3644; H 0.8817 0.1116 0.1126; H 0.8454 0.6058 0.4973; H 0.8663 0.9798 0.0577; H 0.9615 0.5369 0.5278; H 0.9392 0.6585 0.4637; H 0.9762 0.7001 0.6844; H 0.9076 0.7485 0.7103; H 0.0122 0.8648 0.7727"}, "gas": {"Cu2(C6H8)(hfac)2": {"search": "The learned potential OrbMol-v2 relaxed 32 shaken starts, with any groups turned, and no other isomer tried. DFT relaxed the shape that it has in the crystal's start, and the potential's lowest. They ended within 0.3 kJ/mol.", "ligand_atoms_at_bonding_distance": "Cu has 2 C and 2 O (×2)", "dipole_D": 6.09, "structure_Å": "Cu -1.032 -1.734 -0.820; Cu -2.030 0.461 1.438; F 1.757 -1.088 2.735; F 3.597 -1.177 1.541; F 2.392 0.660 1.562; F 3.717 -2.070 -3.025; F 2.190 -3.526 -3.637; F 2.021 -1.426 -4.263; F 1.229 2.078 4.194; F 1.727 3.784 2.906; F -0.113 3.816 4.108; F -1.314 3.132 -2.303; F 0.344 1.689 -2.253; F 0.668 3.764 -1.604; O 0.232 -1.196 0.560; O 0.287 -2.110 -2.179; O -0.902 1.453 2.644; O -1.563 1.436 -0.167; C 2.179 -1.519 -0.815; C 0.091 2.807 0.918; C 1.490 -1.189 0.357; C 1.531 -1.935 -1.987; C -0.108 2.356 2.231; C -0.620 2.294 -0.172; C -2.862 -1.979 -1.428; C -2.876 -1.568 -0.235; C 2.319 -0.708 1.565; C 2.382 -2.239 -3.236; C 0.704 3.011 3.366; C -0.227 2.740 -1.591; C -2.743 -3.896 -3.044; C -3.312 -2.505 -2.726; C -2.842 -1.142 2.257; C -3.371 -0.959 0.969; H 3.264 -1.448 -0.818; H 0.856 3.557 0.736; H -3.123 -4.244 -4.015; H -1.645 -3.863 -3.092; H -3.037 -4.625 -2.276; H -4.416 -2.532 -2.720; H -3.014 -1.795 -3.517; H -3.442 -0.871 3.128; H -2.010 -1.831 2.427; H -4.358 -0.488 0.871"}}}, "run_times": ["r²SCAN single point on a molecule, to choose its spin, in VASP (44 atoms): 171 s on 16 vCPUs (AMD EPYC).", "rev-vdW-DF2 relaxation of a crystal and its cell in VASP, 2 runs (176 atoms): 8,666 to 11,097 s each on 16 vCPUs (AMD EPYC).", "single points on a crystal, up to r²SCAN+rVV10, in VASP (176 atoms): 2,208 s on 16 vCPUs (Intel Xeon).", "single points on a crystal, up to PBE0, in VASP (176 atoms): 30,999 s on 32 vCPUs (Intel Xeon).", "rev-vdW-DF2 single point on a molecule in its crystal's shape, in VASP (44 atoms): 260 s on 16 vCPUs (AMD EPYC).", "a search of a molecule's shapes, with the learned potential OrbMol-v2 (44 atoms): 285 s on 8 vCPUs (AMD EPYC).", "rev-vdW-DF2 relaxation of a molecule in VASP, 2 runs (44 atoms): 2,695 to 4,144 s each on 16 vCPUs (AMD EPYC).", "single points on a molecule, up to r²SCAN+rVV10, in VASP (44 atoms): 1,254 s on 16 vCPUs (AMD EPYC).", "single points on a molecule, up to PBE0, in VASP (44 atoms): 794 s on 16 vCPUs (AMD EPYC)."]}